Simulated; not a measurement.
{"formula": "Ca4InN", "space_group": "Cmcm", "property": "orbital make-up of the electronic states", "method": {"name": "r²SCAN+rVV10, with Löwdin's projections of the states", "program": "our DFT code", "known_error": "In our tests on 61 crystals, our DFT code and VASP agreed within 0.05 eV on a centre and 1 point on a share nine times in ten, but another choice of orbitals often changes a share by 10 to 60% of itself, and typically moves a centre by 0.1 eV, or by 0.3 for an early metal's d and 0.7 for a metal's p."}, "notes": ["Our DFT code projects the states on free atoms' orbitals, made orthogonal by Löwdin's method, and our own script averages over energy, so counts and shares are approximate.", "A shell's centre is the mean energy of the middle 80% of its filled states, over all its element's atoms, and its marks are the means around their 10% and 90% points. Its count includes its share of the bonds, so a formally empty shell has one too.", "What a shell has below the lowest energy that is counted, as in the 2s bands of N, O and F, is left out, so its count can be short.", "Energies are from the Fermi level, and states are counted down to −12 eV, or −17 for In 5s. A shell may have gaps between its marks, so its centre is a mean and needn't be a level. Weight in a distant band can pull a mark far out, and the centre too.", "Densities of states are of both spins, and are converged to about 5%, except beside narrow peaks and in dips. Those at the Fermi level are averaged over about 0.1 eV, so beside a steep edge they take in its tail.", "The rest of the states lies in shells that aren't named, such as most elements' outer s, or in no orbital, as between the atoms. Most metals' empty p shells aren't projected on, so their neighbours' counts and shares take in part of that weight.", "The empty d shell of Ca is projected on for the shares, and not for the counts.", "The d shell of Ca is wide enough to take in part of the neighbours' states, so its weight at the Fermi level can be too high.", "These states are calculated without spin–orbit coupling, which would split In 5p.", "The remaining notes are on the crystal's structure and ground state.", "r²SCAN+rVV10 can give a metal moments that are too large, or that the real one lacks, and can choose the wrong order."], "caution": "The crystal's structure or ground state is in some doubt; see the notes after the results.", "values": {"filled_shells": {"In 5s": {"electrons_per_atom": 1.6, "centre_eV": -5.1, "lower_mark_eV": -5.6, "upper_mark_eV": -3.2}, "In 5p": {"electrons_per_atom": 3.8, "centre_eV": -0.9, "lower_mark_eV": -2.3, "upper_mark_eV": -0.3}, "N 2p": {"electrons_per_atom": 4.9, "centre_eV": -2.32, "lower_mark_eV": -3.0, "upper_mark_eV": -1.3}}, "states_at_the_fermi_level_per_eV_per_atom": 0.35, "mean_states_per_eV_per_atom_in_ranges_from_the_fermi_level": {"−1.5 to 0 eV": 0.57, "−0.3 to 0 eV": 0.36, "0 to 0.3 eV": 0.3, "0 to 1.5 eV": 0.29}, "shares_at_the_fermi_level_percent": {"Ca 3d": 54, "In 5p": 33, "N 2p": 1, "the rest": 10}, "states_at_the_fermi_level_per_eV_per_atom_of_its_element": {"Ca 3d": 0.28, "In 5s": 0.008, "In 5p": 0.7, "N 2p": 0.028}}, "structure": {"cell": {"a": 5.056, "b": 17.8, "c": 7.012}, "sites": [["Ca", "4a", 0, 0, 0], ["Ca", "4c", 0, 0.4146, 0.25], ["Ca", "8f", 0, 0.1826, 0.5111], ["In", "4c", 0, 0.6186, 0.25], ["N", "4c", 0, 0.9061, 0.25]], "relaxed_in": "r²SCAN+rVV10", "starting_structure": "a calculated one from the Alexandria database"}, "ground_state": {"method": "r²SCAN+rVV10", "program": "our DFT code", "energy_above_hull_meV_per_atom": 13, "magnetic_order": "ferromagnetic", "kind_of_order_is_decided_in_this_method": false}, "notes_on_the_results": {"notes": ["Within 1.5 eV of the Fermi level the density of states, per eV and atom and averaged over about 0.1 eV, is highest (0.90) at −0.55 eV. It stays above half of that from −1.03 to −0.28 eV. Within 1.5 eV of the Fermi level it is lowest (0.18) at +1.25 eV.", "The remaining notes are on the crystal's structure and ground state.", "The magnetic order is undecided, since no order with opposed spins was tried."]}, "run_times": {"this_property": ["Our DFT code, r²SCAN+rVV10 single point with density of states, 6 runs (12 atoms, 1,960-point k-mesh for the density of states, spin-polarised): from 1.8 min (245 k-points) to 4.3 min (968 k-points) on 16 vCPUs (AMD EPYC), summing to 17 min.", "Of these, the runs added for the analysis of the shells (methods run: r²SCAN+rVV10) used 2.1 vCPU-hours.", "Of these, the runs added for the analysis of the Fermi level (methods run: r²SCAN+rVV10) used 2.3 vCPU-hours.", "A calculation may also rest on runs that weren't added for it."]}}